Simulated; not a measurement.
{"formula": "CeSn3", "space_group": "Pm-3m", "property": "relaxed structure and ground state", "method": {"name": "optB88-vdW", "program": "VASP 6.6.1", "in_general": "The crystal is relaxed with density functional theory in VASP, a plane-wave PAW code, using optB88-vdW, a nonlocal van der Waals functional, with spin. DFT starts from a learned potential's guess (PET-MAD or PET-OMat) where that lies near the starting structure, and from the starting structure too where the guess goes far. A few collinear magnetic orders are tried wherever a moment survives, and the relaxation keeps the starting symmetry unless such an order lowers it. All this is at 0 K, for perfectly ordered crystals, without zero-point energy, spin–orbit coupling or a Hubbard U. VASP gives the energies, forces and stresses, and our own optimiser moves the atoms and the cell, with the stress corrected for the finite cutoff.", "caveats": ["A partly filled f shell can have several states, which VASP didn't search, so this one may not be the lowest. We haven't tested this functional against measurements on such crystals."]}, "notes": ["Ce's 4f electrons are in the valence. Functionals often place such levels poorly, and we haven't tested optB88-vdW on them.", "A partly filled f shell can have several states, which VASP didn't search, so this one may not be the lowest. We haven't tested this functional against measurements on such crystals."], "values": {"volume_Å3_per_atom": 26.61, "density_g_per_cm3": 7.74, "formation_energy_eV_per_atom": -0.538, "band_gap_eV": 0.0, "magnetic_order": "antiferromagnetic", "net_spin_moment_μB_per_formula_unit": 0.0, "largest_atomic_spin_moment_μB": 0.83}, "structure": {"cell": {"a": 4.739}, "sites": [["Ce", "1a", 0, 0, 0], ["Sn", "3c", 0, 0.5, 0.5]], "relaxed_in": "optB88-vdW", "starting_structure": "a measured one from the Crystallography Open Database", "before_relaxation": {"space_group": "Pm-3m", "cell": {"a": 4.711}, "sites": [["Ce", "1a", 0, 0, 0], ["Sn", "3c", 0, 0.5, 0.5]]}}, "measured": ["Measured at an unlisted temperature: a = 4.711 Å (Wyckoff, The Structure of Crystals, supplement to the second edition, 1935; COD 5910151). Cells that old were often given in kX units, and so may be 0.2% too short. The relaxed volume is 1.8% larger."], "notes_on_the_results": {"notes": ["Relaxed CeSn₃: space group Pm-3m, 4 atoms in the primitive cell, 26.61 Å³ per atom, 7.74 g/cm³", "Neighbours: Ce has 12 Sn at 3.35 Å [cuboctahedron]. Sn has 4 Ce at 3.35 Å and 8 Sn at 3.35 Å [cuboctahedron].", "Formation energy: −0.538 eV per atom, from fcc Ce (space group Fm-3m) and grey Sn (space group Fd-3m).", "Magnetism: antiferromagnetic, with no net moment. Spins are opposed in all of the Ce–Ce pairs at 4.74 Å and in none at 6.70 Å. The spins form alternating (111) layers, 2.7 Å apart. The moments within atomic spheres, whose radii are about 0.4 of each atom's shortest bond and so grow with it, are Ce ±0.83 μB.", "This is the lowest state found from six collinear starts. On the structure relaxed from parallel spins, rougher runs with fewer k-points give the states these energies in meV per Ce, by the share of Ce–Ce pairs that are opposed: parallel, 0; this order (all at 4.74 Å), +6.4; 2/3 at 4.74 Å, +19.7; 1/6 at 4.74 Å, +26. With the full k-points, and relaxed only where that promised a gain, this state lies 12.1 meV per Ce below parallel spins. Relaxing this order promised next to no gain, so its structure is the one to which the parallel start relaxed. The list leaves out further states, from +33 up.", "Band gap (optB88-vdW): none, so it is a metal. The density of states at the Fermi level, averaged over about 0.1 eV, is 1.26 per eV per atom."]}, "run_times": {"this_calculation": ["VASP, optB88-vdW single point, 7 runs: from 22 s (4 atoms, 256 k-points, light settings) to 3.2 min (8 atoms, 8×8×8 k-mesh, spin-polarised) on 16 vCPUs, summing to 11 min.", "VASP, optB88-vdW single point (16 atoms, 64 k-points, spin-polarised, light settings): 3.6 min on 32 vCPUs (AMD EPYC).", "The learned potential PET-OMat, finite-difference Hessian to precondition DFT's relaxation, 3 runs (4 atoms): 8 to 10 s each on 4 vCPUs (AMD EPYC), summing to 27 s.", "VASP, optB88-vdW relaxation, 3 runs (4 atoms, spin-polarised): from 2.1 min (256 k-points, 2 steps) to 4.6 min (1,024 k-points, 3 steps) on 16 vCPUs, summing to 9.8 min.", "VASP, optB88-vdW single point with band energies (8 atoms, 8×8×8 k-mesh, bands at 29 k-points, spin-polarised): 4.0 min on 16 vCPUs (AMD EPYC).", "Together these used 8.4 vCPU-hours."]}}